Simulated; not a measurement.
{"material": "amorphous Sb₃₉Ge₂₂Te₃₉", "nominal_atomic_percent": {"Ge": 22.0, "Sb": 39.0, "Te": 39.0}, "how_its_cells_were_made": "A learned potential (a NEP) cooled 6 melts of about 100 atoms (starting temperature 1200 K) at 0.7 to 6.3 K/ps, under 0.3 GPa, and another, PET-MAD, annealed them. VASP, in r²SCAN+rVV10 without spin, then relaxed each glass's atoms and volume at 0 K. The melts were cooled under a load, which was chosen to bring six trial glasses near their measured densities. So fast a quench leaves more disorder than a real glass has, and the composition may really crystallise or unmix.", "cell": "Number 3 of 6. One cell's values scatter about the glass's.", "atoms_in_the_cell": {"Ge": 22, "Sb": 38, "Te": 38}, "structure": {"method": "A learned potential's quench, last relaxed in r²SCAN+rVV10 by our DFT code.", "cubic_cell_side_angstrom": 14.63, "positions_angstrom": {"Ge": [[1.68, 3.15, 0.53], [13.19, 9.18, 8.97], [10.94, 10.49, 12.92], [0.31, 5.73, 3.42], [6.53, 9.96, 0.02], [10.9, 8.07, 9.23], [0.75, 4.34, 6.96], [13.95, 14.0, 11.42], [13.87, 7.34, 7.27], [12.07, 5.92, 12.44], [6.23, 5.41, 1.87], [12.02, 2.12, 14.22], [5.14, 11.85, 11.11], [8.73, 1.31, 4.4], [2.43, 10.63, 4.34], [13.97, 11.72, 10.21], [8.36, 13.73, 9.52], [4.2, 9.49, 0.69], [11.8, 3.1, 5.58], [7.55, 3.13, 1.83], [10.26, 8.19, 13.49], [8.07, 7.97, 0.09]], "Sb": [[9.12, 0.43, 6.99], [12.9, 3.22, 11.83], [3.13, 4.63, 11.71], [9.58, 10.46, 2.47], [11.79, 5.45, 1.93], [7.43, 7.63, 6.0], [3.89, 13.73, 2.0], [4.43, 13.67, 12.95], [13.61, 10.31, 12.57], [4.56, 7.1, 12.28], [10.7, 12.24, 4.5], [9.11, 1.32, 0.38], [7.4, 3.79, 7.15], [10.12, 11.9, 10.58], [14.07, 5.29, 9.02], [3.08, 1.21, 11.62], [7.03, 11.84, 1.94], [5.35, 1.98, 9.87], [12.68, 7.65, 0.18], [1.56, 11.37, 8.68], [12.76, 9.3, 2.6], [1.99, 12.17, 13.11], [7.15, 0.49, 11.48], [2.37, 11.39, 1.26], [3.88, 2.38, 5.5], [9.76, 6.76, 11.26], [12.05, 12.85, 8.66], [5.94, 1.21, 7.13], [10.09, 6.25, 7.38], [4.18, 5.93, 8.0], [10.78, 12.16, 0.48], [13.72, 13.39, 3.42], [2.03, 0.12, 5.67], [10.87, 1.71, 10.39], [5.85, 9.76, 4.75], [13.6, 11.59, 1.13], [11.72, 10.63, 6.82], [6.28, 4.88, 9.66]], "Te": [[3.24, 10.1, 10.64], [1.38, 0.42, 2.66], [6.75, 5.85, 13.74], [1.45, 6.62, 5.76], [2.64, 4.67, 2.6], [3.71, 9.72, 6.59], [13.59, 3.2, 1.5], [14.48, 2.81, 5.13], [11.33, 14.09, 12.2], [8.68, 2.85, 11.77], [11.53, 3.94, 8.24], [6.18, 12.43, 8.79], [11.89, 0.44, 6.22], [8.21, 12.7, 5.64], [2.12, 6.81, 9.73], [0.84, 4.94, 13.3], [5.94, 5.3, 5.22], [2.74, 3.14, 8.05], [14.35, 1.55, 9.98], [0.16, 11.73, 5.45], [8.5, 6.91, 2.43], [10.45, 0.24, 2.63], [2.66, 7.66, 14.24], [12.01, 6.8, 5.45], [7.71, 13.52, 14.41], [0.48, 14.58, 13.74], [2.39, 14.03, 8.65], [0.78, 8.33, 2.63], [6.37, 7.89, 8.63], [10.33, 4.38, 14.36], [7.06, 10.33, 12.11], [4.41, 2.74, 13.66], [4.1, 12.93, 4.74], [13.95, 7.85, 11.28], [9.28, 9.91, 8.13], [4.56, 8.09, 2.91], [6.29, 1.28, 3.36], [9.32, 3.8, 3.74]]}}, "density": {"method": "The volume that VASP's r²SCAN+rVV10 gave after the learned potential's quench.", "known_error": "It was about 4% under the measured density in 32 chalcogenide glasses and films.", "g_per_cm3": 5.87}, "thermal_conductivity": {"method": "Calculated by the harmonic theory of Allen and Feldman, in r²SCAN+rVV10 without spin, by our plane-wave PAW DFT code. That relaxed the cell's atoms again at its volume, to 0.003 eV/Å, and found its force constants by perturbation theory, at 300 eV and Γ. They were interpolated to 4×4×4 wavevectors. The long-ranged forces of the Born charges are left out in this cell, where the filled and empty levels at that k-point, which may be a defect's, lie within 0.5 eV, and the levels there are smeared by 0.05 eV. A mode's diffusivity sums its couplings to the others by the heat flux, and we gave that sum's delta function a Gaussian's standard deviation of 0.3 meV, which is four spacings of the lower half of the modes. The modes have Bose–Einstein statistics, and the structure is frozen at every temperature. Anharmonicity, the long free paths of sound waves, any electrons' heat and a film's interfaces are left out.", "known_error": "It usually reads low, and it failed its check on changes. For about 35 chalcogenide glasses and films at room temperature, it gave a median of about 0.75 of the measured value, and 0.6 to 1.15 for eight in ten. Most bulk selenides read about 0.7, as did Ge₂Sb₂Te₅, the best-measured film, while one laboratory's films and two Te-rich glasses mostly read high. It followed the changes among bulk Ge–Ga–Se glasses, but among like tellurides it did worse than assuming none. Other temperatures are unchecked, and many such glasses soften or crystallise below 600 K.", "at_300_k_w_per_m_k": 0.159, "along_x_y_and_z_at_300_k_w_per_m_k": [0.153, 0.169, 0.154], "by_temperature_w_per_m_k": {"100 K": 0.149, "150 K": 0.155, "200 K": 0.157, "250 K": 0.158, "300 K": 0.159, "400 K": 0.159, "500 K": 0.16, "600 K": 0.16}}, "notes_on_the_results": {"remarks": ["3 of the 6 melts showed Bragg peaks at first, and ended amorphous only when cooled again, faster."]}, "run_times": ["r²SCAN+rVV10 relaxation, perturbation theory and Allen–Feldman sums in our DFT code (98 atoms): 1,019 s on 16 vCPUs (AMD EPYC)."]}